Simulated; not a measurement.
{"formula": "LaWON2", "space_group": "P2_1/c", "property": "orbital make-up of the electronic states", "method": {"name": "r²SCAN, with Löwdin's projections of the states", "program": "our DFT code", "known_error": "In our tests on 61 crystals, our DFT code and VASP agreed within 0.05 eV on a centre and 1 point on a share nine times in ten, but another choice of orbitals often changes a share by 10 to 60% of itself, and typically moves a centre by 0.1 eV, or by 0.3 for an early metal's d and 0.7 for a metal's p."}, "notes": ["Our DFT code projects the states on free atoms' orbitals, made orthogonal by Löwdin's method, and our own script averages over energy, so counts and shares are approximate.", "A shell's centre is the mean energy of the middle 80% of its filled states, over all its element's atoms, and its marks are the means around their 10% and 90% points. Its count includes its share of the bonds, so a formally empty shell has one too.", "What a shell has below the lowest energy that is counted, as in the 2s bands of N, O and F, is left out, so its count can be short.", "Energies are from the Fermi level, and states are counted down to −12 eV. A shell may have gaps between its marks, so its centre is a mean and needn't be a level. Weight in a distant band can pull a mark far out, and the centre too.", "Densities of states are of both spins, and are converged to about 5%, except beside narrow peaks and in dips. Those at the Fermi level are averaged over about 0.1 eV, so beside a steep edge they take in its tail.", "The rest of the states lies in shells that aren't named, such as most elements' outer s, or in no orbital, as between the atoms. Most metals' empty p shells aren't projected on, so their neighbours' counts and shares take in part of that weight.", "The d shell of La is wide enough to take in part of the neighbours' states, so its weight in the filled states and at the Fermi level can be too high.", "The f shell of La is empty in the free atom, so its count is mixed in from other states, and its weight in the filled states and at the Fermi level depends much on the projection.", "These states are calculated without spin–orbit coupling, which would split W 5d."], "values": {"filled_shells": {"La 5d": {"electrons_per_atom": 1.2, "centre_eV": -4.96, "lower_mark_eV": -6.9, "upper_mark_eV": -2.2}, "La 4f": {"electrons_per_atom": 0.3, "centre_eV": -3.46, "lower_mark_eV": -6.0, "upper_mark_eV": -0.7}, "W 5d": {"electrons_per_atom": 3.6, "centre_eV": -5.05, "lower_mark_eV": -7.5, "upper_mark_eV": -0.6}, "O 2p": {"electrons_per_atom": 4.9, "centre_eV": -5.33, "lower_mark_eV": -7.5, "upper_mark_eV": -3.2}, "N 2p": {"electrons_per_atom": 4.0, "centre_eV": -4.54, "lower_mark_eV": -7.0, "upper_mark_eV": -2.5}}, "states_at_the_fermi_level_per_eV_per_atom": 0.13, "mean_states_per_eV_per_atom_in_ranges_from_the_fermi_level": {"−1.5 to 0 eV": 0.13, "−0.3 to 0 eV": 0.17, "0 to 0.3 eV": 0.16, "0 to 1.5 eV": 0.3}, "shares_at_the_fermi_level_percent": {"W 5d": 62, "N 2p": 19, "La 5d": 8, "La 4f": 5, "O 2p": 4, "the rest": 2}, "states_at_the_fermi_level_per_eV_per_atom_of_its_element": {"La 5d": 0.053, "La 4f": 0.036, "W 5d": 0.41, "O 2p": 0.025, "N 2p": 0.062}}, "structure": {"cell": {"a": 7.936, "b": 7.967, "c": 11.306, "beta": 134.6}, "sites": [["La", "4e", 0.015, 0.2398, 0.0057], ["La", "4e", 0.4847, 0.7428, 0.4929], ["W", "4e", 0.0227, 0.0007, 0.2642], ["W", "4e", 0.494, 0.5022, 0.2357], ["O", "4e", 0.2172, 0.5247, 0.5], ["O", "4e", 0.2955, 0.0171, 0.7955], ["N", "4e", -0.002, 0.7499, 0.231], ["N", "4e", 0.2228, 0.5193, 0.9999], ["N", "4e", 0.2794, 0.0133, 0.2793], ["N", "4e", 0.4903, 0.2488, 0.2275]], "relaxed_in": "r²SCAN", "starting_structure": "a calculated one from the Open Quantum Materials Database"}, "ground_state": {"method": "r²SCAN", "program": "our DFT code", "energy_above_hull_meV_per_atom": 0, "magnetic_order": "none"}, "notes_on_the_results": {"notes": ["Within 1.5 eV of the Fermi level the density of states, per eV and atom and averaged over about 0.1 eV, is highest (0.58) at +1.35 eV. Unaveraged, it is under 0.002, as in a gap or a very light band, from about −1.66 to −1.41 eV."]}, "run_times": {"this_property": ["Our DFT code, r²SCAN single point with density of states (40 atoms, 5×5×5 k-mesh, 648-point k-mesh for the density of states): 3.4 min on 16 vCPUs (AMD EPYC)."]}}